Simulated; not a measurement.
{"formula": "CoSe2", "space_group": "Pa-3", "property": "relaxed structure and ground state", "method": {"name": "optB88-vdW", "program": "VASP 6.6.1", "in_general": "The crystal is relaxed with density functional theory in VASP, a plane-wave PAW code, using optB88-vdW, a nonlocal van der Waals functional, with spin. DFT starts from a learned potential's guess (PET-MAD or PET-OMat) where that lies near the starting structure, and from the starting structure too where the guess goes far. A few collinear magnetic orders are tried wherever a moment survives, and the relaxation keeps the starting symmetry unless such an order lowers it. All this is at 0 K, for perfectly ordered crystals, without zero-point energy, spin–orbit coupling or a Hubbard U. VASP gives the energies, forces and stresses, and our own optimiser moves the atoms and the cell, with the stress corrected for the finite cutoff."}, "caution": "Some of these results are doubtful; see the notes after them.", "values": {"volume_Å3_per_atom": 16.75, "density_g_per_cm3": 7.16, "formation_energy_eV_per_atom": -0.299, "band_gap_eV": 0.0, "magnetic_order": "none"}, "structure": {"cell": {"a": 5.858}, "sites": [["Co", "4a", 0, 0, 0], ["Se", "8c", 0.3723, 0.3723, 0.3723]], "relaxed_in": "optB88-vdW", "starting_structure": "a measured one from the Crystallography Open Database", "before_relaxation": {"space_group": "Pa-3", "cell": {"a": 5.859}, "sites": [["Co", "4a", 0, 0, 0], ["Se", "8c", 0.3795, 0.3795, 0.3795]]}}, "measured": ["Measured at an unlisted temperature: a = 5.859 Å (Acta Chemica Scandinavica, 1969; COD 9012536). The relaxed volume is 0.1% smaller. In the measured cell, the relaxed fractional coordinates put every atom within 0.08 Å of its measured place."], "notes_on_the_results": {"notes": ["Relaxed CoSe₂: space group Pa-3, 12 atoms in the primitive cell, 16.75 Å³ per atom, 7.16 g/cm³", "Neighbours: Co has 6 Se at 2.42 Å [CoSe₆ octahedron, angles 85 to 95°]. Se has 3 Co at 2.42 Å and 1 Se at 2.59 Å.", "Formation energy: −0.299 eV per atom, from ferromagnetic hcp Co (space group P6_3/mmc) and trigonal Se (space group P3_121).", "Magnetism: undecided, since the lowest states are too close to rank with confidence. One has a net moment of 0.4 μB per formula unit, and the results here are for another, which has no moments.", "No state is clearly lower than this one, of those found from 18 collinear starts. On the structure relaxed from parallel spins, rougher runs with fewer k-points give the states these energies in meV per Co, by the share of Co–Co pairs that are opposed: parallel (0.2 μB on Co), 0; 1/3 at 4.14 Å (0.4 μB on Co), +7.8; half at 4.14 Å (0.2 μB on Co), +11.2; no moments, +12.3. With the full k-points, and relaxed only where that promised a gain, this state lies 0.7 meV per Co below parallel spins. This order promised next to none, so its structure is the one to which the parallel start relaxed.", "Band gap (optB88-vdW): none, so it is a metal. The density of states at the Fermi level, averaged over about 0.1 eV, is 0.95 per eV per atom."]}, "run_times": {"this_calculation": ["VASP, optB88-vdW single point, 21 runs (12 atoms): from 31 s (128 k-points, light settings) to 12 min (256 k-points, spin-polarised) on 16 vCPUs, summing to 47 min.", "VASP, optB88-vdW single point, 9 runs (24 atoms, spin-polarised): from 5.7 min (64 k-points, light settings) to 18 min (4×4×4 k-mesh, light settings) on 32 vCPUs, summing to 82 min.", "The learned potential PET-OMat, finite-difference Hessian to precondition DFT's relaxation, 6 runs (12 atoms): 6 to 9 s each on 4 vCPUs, summing to 47 s.", "VASP, optB88-vdW relaxation, 6 runs (12 atoms, spin-polarised): from 4.1 min (5×5×5 k-mesh, 5 steps) to 27 min (256 k-points, 8 steps) on 16 vCPUs, summing to 79 min.", "VASP, optB88-vdW single point with band energies (12 atoms, 250 k-points, bands at 65 k-points): 3.6 min on 16 vCPUs (AMD EPYC).", "Together these used 78 vCPU-hours."]}}